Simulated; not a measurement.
{"formula": "Cd2Sn2SbP3", "space_group": "C2", "property": "point defect", "of": {"defect": "Sn on Cd's site"}, "method": {"name": "HSE06 supercell at one k-point, with the atoms held where r²SCAN+rVV10 left them after a search in PBEsol, and corrected for its size", "program": "VASP 6.6.1, with our DFT code for the band gap and the permittivities, and pydefect 0.10.1 for the correction"}, "notes": ["Charges from +2 to 0 were calculated, in a supercell of 48 atoms whose images lie 11.3 Å apart. There, at one mean-value k-point, away from Γ, VASP relaxed eleven defect structures with PBEsol, and then, with r²SCAN+rVV10, the best at each charge that the defect held. A relaxation stops, often at its first step in the second functional, once it is predicted to gain under 4 meV more in the first or 8 meV in the second, and that gain is counted. One that runs out of steps may have up to 50 meV left. The size correction (after Kumagai and Oba) uses a static permittivity of 13.3 to 14.7 by axis, from our DFT code's perturbation theory with r²SCAN. That functional gives this crystal a direct gap of only 0.48 eV, so the permittivity is a rough one, from a coarse k-mesh that avoids the points of high symmetry.", "Only the nearest neighbours are listed, so longer bonds may be left out."], "caution": "Some of these results are doubtful; see the notes after them.", "structure": {"cell": {"a": 13.273, "b": 6.029, "c": 6.097, "beta": 116.65}, "sites": [["Cd", "4c", 0.1358, 0, 0.8632], ["Sn", "4c", 0.1286, 0.5332, 0.3909], ["Sb", "2a", 0, 0.2603, 0], ["P", "2b", 0, 0.7672, 0.5], ["P", "4c", 0.2505, 0.2739, 0.7393]], "relaxed_in": "r²SCAN+rVV10", "starting_structure": "a calculated one from the Open Quantum Materials Database"}, "values": {"host_band_gap_eV": 0.8, "stable_charges": [2, 1, 0], "further_charges_may_be_stable": true, "transition_levels": [{"charges": "+2/+1", "above_valence_band_eV": 0.77, "below_conduction_band_eV": 0.03}, {"charges": "+1/0", "above_valence_band_eV": 0.8, "below_conduction_band_eV": 0.0}]}, "ground_state": {"method": "r²SCAN+rVV10", "program": "our DFT code", "energy_above_hull_meV_per_atom": 25, "magnetic_order": "none"}, "notes_on_the_results": {"notes": ["VASP then ran HSE06 on three of the defect's structures and on the perfect cell, with the atoms held. Those are the states that were stable in r²SCAN or might become so, and the hybrid hasn't tested any other charge. The valence-band top is the perfect cell's highest level, moved by r²SCAN's step from its k-point to the true top, and the gap of 0.8 eV is HSE06's by our DFT code. These values leave out spin–orbit coupling, which narrows the ground state's gap by 0.05 eV.", "As the Fermi level rises through the gap, the defect's charge goes from +2 to +1, then 0. (+2/+1) lies 0.77 eV above the valence-band top and 0.03 eV below the conduction-band bottom. (+1/0) lies 0.80 eV above the valence-band top and 0.00 eV below the conduction-band bottom. No negative state was found to be stable in the gap.", "Counting from the valence-band top, the study from r²SCAN+rVV10's energies, in the same gap, has (+2/+1) at 0.66 eV; (+1/0) at 0.74 eV.", "At a charge of +2, it has 3 P at 2.55 to 2.59 Å and 1 Sb at 2.78 Å, where Cd had 3 P at 2.56 to 2.59 Å and 1 Sb at 2.78 Å. At a charge of +1, with one unpaired electron and 61% of the atoms' spin on one Sn and two P, it has 3 P at 2.62 to 2.66 Å and 1 Sb at 2.86 Å, where Cd had 3 P at 2.56 to 2.59 Å and 1 Sb at 2.78 Å. At a charge of 0, it has 3 P at 2.67 to 2.73 Å and 1 Sb at 2.98 Å, where Cd had 3 P at 2.56 to 2.59 Å and 1 Sb at 2.78 Å, and lies 0.5 Å off the site.", "No run was made at a negative charge, since the search stops where PBEsol shows no level of the defect's own for more electrons, so such a state isn't ruled out.", "The charge +1 is stable by only 0.02 eV, which is within this method's error, so it may not be stable at all.", "The remaining notes are on the crystal's structure and ground state.", "In r²SCAN+rVV10, a gap as narrow as this crystal's is often half the real one, or less."], "on_the_method": {"known_error": "This sort of defect wasn't checked systematically, but donors' levels deeper than 0.1 eV were 0.3 eV from measured ones on average, and anion vacancies' 0.5 eV."}}, "run_times": {"this_property": ["Our DFT code, r²SCAN single point, 2 runs (8 atoms): 21 s (50 k-points) and 29 s (200 k-points) on 4 vCPUs.", "Our DFT code, r²SCAN single point with band energies, 2 runs (8 atoms, 120 k-points): 11 s (bands at 5 k-points) and 71 s (bands at 180 k-points) on 4 vCPUs.", "Our DFT code, HSE06 single point with band energies (8 atoms, 75 k-points, bands at 1 k-point): 83 s on 16 vCPUs (AMD EPYC).", "Our DFT code, r²SCAN single point with band energies (8 atoms, 5×5×5 k-mesh, bands at 4 k-points): 10 s on 4 vCPUs (AMD EPYC 9R45).", "Our DFT code, r²SCAN DFPT permittivity and Born charges with their ground state (8 atoms, 48 k-points): 8.2 min on 4 vCPUs (Intel Xeon Platinum 8488C).", "Our DFT code, r²SCAN DFPT Γ-point phonons with their ground state (8 atoms, 48 k-points): 40 min on 4 vCPUs (Intel Xeon 6975P-C).", "pydefect, finite-size charge corrections, 10 runs: 2 to 3 s each on 4 vCPUs, summing to 22 s.", "Its runs, timed or not, include those on the perfect crystal, and the semilocal search for the defect's structures."]}}